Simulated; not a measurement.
{"formula": "BaFeF4", "space_group": "Cmc2_1", "property": "infrared spectrum", "method": {"name": "PBEsol+U (U = 3.5 eV on Fe), from the harmonic vibrations at Γ and the Born charges", "program": "dft", "known_error": "In our tests of r²SCAN on 200 measured infrared and Raman lines of 41 crystals, half of the frequencies were within 1.6% and nine in ten within 7%, soft ones worst, but no intensity was compared with a measurement; none of those tests was in PBEsol+U."}, "notes": ["By symmetry, the optical modes are 6A2, seen in Raman spectra alone; and 11A1 + 5B1 + 11B2, seen in both Raman and infrared spectra.", "The magnetic order has less symmetry than the atoms, and the modes are averaged over its domains, so any splitting that it causes is left out.", "The lines are at their harmonic, transverse frequencies. Stability away from Γ wasn't calculated. Only some are described one by one, mostly the strongest. Intensities are areas, averaged over directions and for a mole of the formula as it's written. A relative one has the largest as 100. Brackets give the direction of the field that is absorbed. Only the main shares of the kinetic energy are given. A line with no motion named may still stretch bonds.", "The remaining notes are on the crystal's structure and ground state.", "In our tests on five chlorides and bromides, the gap in r²SCAN with a U was up to 1.5 eV too narrow. We have tested no fluoride, whose gap may be several eV too narrow.", "r²SCAN+U can choose the wrong magnetic order, or give one to a crystal that really has none."], "structure": {"cell": {"a": 4.293, "b": 14.907, "c": 5.719}, "sites": [["Ba", "4a", 0, 0.1509, 0], ["Fe", "4a", 0, 0.4124, 0.035], ["F", "4a", 0, 0.0826, 0.5392], ["F", "4a", 0, 0.302, 0.2385], ["F", "4a", 0, 0.3248, 0.7627], ["F", "4a", 0, 0.4677, 0.3867]], "relaxed_in": "r²SCAN+U (U = 2.5 eV on Fe)", "starting_structure": "a measured one from the Crystallography Open Database"}, "values": {"infrared_active_lines": 27, "strongest_line_cm-1": 209, "its_intensity_km_per_mol": 303, "total_intensity_km_per_mol": 1426, "highest_polar_longitudinal_frequency_cm-1": 501, "lines": [{"frequency_cm-1": 57, "symmetry": "B2 (∥ b)", "relative_intensity": 16, "raman_active": true, "kinetic_energy": "Ba 62%, F 30%"}, {"frequency_cm-1": 158, "symmetry": "A1 (∥ c)", "relative_intensity": 20, "raman_active": true, "kinetic_energy": "F 91%"}, {"frequency_cm-1": 209, "symmetry": "B1 (∥ a)", "relative_intensity": 100, "raman_active": true, "kinetic_energy": "F 73%, Fe 21%"}, {"frequency_cm-1": 237, "symmetry": "A1 (∥ c)", "relative_intensity": 21, "raman_active": true, "kinetic_energy": "F 54%, Fe 38%"}, {"frequency_cm-1": 260, "symmetry": "A1 (∥ c)", "relative_intensity": 29, "raman_active": true, "kinetic_energy": "F 70%, Fe 29%", "motion": "stretches Fe–F"}, {"frequency_cm-1": 299, "symmetry": "B2 (∥ b)", "relative_intensity": 28, "raman_active": true, "kinetic_energy": "F 79%, Fe 19%"}, {"frequency_cm-1": 347, "symmetry": "B1 (∥ a)", "relative_intensity": 47, "raman_active": true, "kinetic_energy": "F 88%", "motion": "stretches Fe–F"}, {"frequency_cm-1": 394, "symmetry": "B2 (∥ b)", "relative_intensity": 38, "raman_active": true, "kinetic_energy": "F 83%, Fe 17%", "motion": "stretches Fe–F"}, {"frequency_cm-1": 405, "symmetry": "A1 (∥ c)", "relative_intensity": 27, "raman_active": true, "kinetic_energy": "F 92%", "motion": "stretches Fe–F"}, {"frequency_cm-1": 467, "symmetry": "B2 (∥ b)", "relative_intensity": 18, "raman_active": true, "kinetic_energy": "F 92%", "motion": "stretches Fe–F"}], "all_absorbing_lines_cm-1": [57, 72, 84, 91, 106, 126, 133, 156, 158, 159, 167, 179, 180, 209, 218, 220, 237, 246, 260, 279, 299, 343, 347, 394, 405, 433, 467], "their_relative_intensities": [16, 2, 8, 10, 8, 6, 6, 0, 20, 13, 0, 1, 7, 100, 13, 5, 21, 10, 29, 15, 28, 18, 47, 38, 27, 2, 18]}, "ground_state": {"method": "r²SCAN+U", "program": "dft", "energy_above_hull_meV_per_atom": 0, "magnetic_order": "antiferromagnetic"}, "notes_on_the_results": {"notes": ["Perturbation theory here doesn't take r²SCAN+U with spin, so the crystal was relaxed again in PBEsol+U, with a U of 3.5 eV on Fe. These results are for that crystal, and the structure that is given is the one from which it began. The new cell is 1.2% smaller, and its gap on the k-mesh is 3.16 eV.", "The Born charges, as means over directions and each element's atoms, are 2.72 for Ba, 2.25 for Fe and −1.24 for F."]}, "run_times": {"this_property": ["PBEsol+U single point, 4 runs (24 atoms, spin-polarised): from 13 s (18 k-points, light settings) to 26 s (24 k-points) on 4 vCPUs (AMD EPYC), summing to 81 s.", "PBEsol+U single point (24 atoms, 120 k-points, spin-polarised): 38 s on 16 vCPUs (AMD EPYC).", "PBEsol+U search for the lowest filling of the orbitals, 2 runs (24 atoms, 8 k-points, spin-polarised, light settings): 7 to 57 s each on 4 vCPUs (AMD EPYC).", "PBEsol+U relaxation (24 atoms, 24 k-points, spin-polarised, 8 steps): 55 s on 16 vCPUs (AMD EPYC).", "PBEsol+U single point with band energies, 2 runs (24 atoms, 120 k-points, spin-polarised): 52 s (bands at 85 k-points) and 73 s (bands at 19 k-points) on 16 vCPUs.", "PBEsol+U DFPT Γ-point phonons, permittivity and Born charges with their ground state (24 atoms, 24 k-points, spin-polarised): 68 min on 16 vCPUs (Intel Xeon).", "Together these used 19 vCPU-hours."]}}